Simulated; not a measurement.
{"formula": "CuInSeS", "space_group": "I2_12_12_1", "property": "Seebeck coefficient against doping and temperature", "of": {"carriers": "electrons"}, "method": {"name": "Boltzmann equation at a constant relaxation time, on HSE06's bands with spin–orbit coupling, as our own script fitted them to its levels and r²SCAN's", "program": "The DFT code and BoltzTraP2 26.3.1", "known_error": "In our tests on 16 doped crystals with gaps under 1 eV in r²SCAN, it missed 66 measured coefficients by 20 μV/K in the median, and nine in ten by under 70."}, "notes": ["BoltzTraP2 interpolated the bands from 239 k-points that symmetry leaves distinct, and misses further points near the edges by about 4 meV.", "Each mass is that of one parabolic band with as many electrons and the same conductivity or Seebeck coefficient.", "The values without an axis are for grains of all orientations side by side.", "While one sign of carrier conducts, the coefficient depends on how the relaxation time changes with energy, and not on its length. The second set of values has scattering in proportion to the density of states, which in doped crystals missed measurements by more, nearly always falling short, and sometimes had the wrong sign.", "The highest power factor is sought among the dopings of 10¹⁷ to 10²¹ per cm³ that give the coefficient the carriers' own sign, and leave the Fermi level within 0.5 eV of the gap.", "Doping only moves the Fermi level in the static crystal's bands, which is crude at 10²¹ per cm³. Phonon drag and polarons are left out, and whether the crystal can be so doped or so heated isn't calculated.", "The remaining notes are on the crystal's structure and ground state.", "r²SCAN puts Cu's and Ag's filled d levels too high, so such a compound's gap is typically 0.6 to 1.1 eV too narrow, and can close."], "caution": "Some of these results are doubtful; see the notes after them.", "values": {"net_doping_per_cm3": [1e+18, 1e+19, 1e+20, 1e+21], "seebeck_coefficient_microvolt_per_K": {"300 K": [-222, -78, -23, null], "600 K": [-314, -141, -46, null], "900 K": [-371, -190, -69, null]}, "seebeck_coefficient_with_scattering_by_density_of_states_microvolt_per_K": {"300 K": [-170, -40, -2, null], "600 K": [-253, -86, -6, null], "900 K": [-305, -125, -13, null]}, "seebeck_coefficient_by_axis_microvolt_per_K": {"a": {"300 K": [-222, -77, -23, null], "600 K": [-314, -141, -46, null], "900 K": [-371, -190, -69, null]}, "b": {"300 K": [-222, -77, -23, null], "600 K": [-314, -141, -47, null], "900 K": [-372, -190, -70, null]}, "c": {"300 K": [-222, -78, -23, null], "600 K": [-314, -141, -46, null], "900 K": [-371, -190, -69, null]}}, "conductivity_over_relaxation_time_1e18_per_ohm_m_s": {"300 K": [0.22, 1.9, 12, null], "600 K": [0.2, 1.8, 12, null], "900 K": [0.18, 1.7, 11, null]}, "conductivity_over_relaxation_time_by_axis_1e18_per_ohm_m_s": {"a": {"300 K": [0.22, 1.9, 12, null], "600 K": [0.2, 1.8, 12, null], "900 K": [0.18, 1.7, 11, null]}, "b": {"300 K": [0.23, 2.0, 13, null], "600 K": [0.21, 1.9, 12, null], "900 K": [0.19, 1.7, 12, null]}, "c": {"300 K": [0.21, 1.8, 11, null], "600 K": [0.19, 1.7, 11, null], "900 K": [0.17, 1.6, 11, null]}}, "undoped_seebeck_coefficient_microvolt_per_K": {"600 K": -556, "900 K": -355}, "undoped_seebeck_coefficient_with_scattering_by_density_of_states_microvolt_per_K": {"600 K": -796, "900 K": -518}, "undoped_seebeck_coefficient_by_axis_microvolt_per_K": {"a": {"600 K": -561, "900 K": -358}, "b": {"600 K": -565, "900 K": -359}, "c": {"600 K": -542, "900 K": -346}}, "undoped_conductivity_over_relaxation_time_1e18_per_ohm_m_s": {"600 K": 0.00038, "900 K": 0.017}, "undoped_conductivity_over_relaxation_time_by_axis_1e18_per_ohm_m_s": {"a": {"600 K": 0.00038, "900 K": 0.017}, "b": {"600 K": 0.00039, "900 K": 0.017}, "c": {"600 K": 0.00036, "900 K": 0.016}}, "undoped_carriers_of_each_sign_per_cm3": {"600 K": 1600000000000000.0, "900 K": 7.9e+16}, "fermi_level_above_the_conduction_band_bottom_eV": {"300 K": [0.01, 0.13, 0.46, null], "600 K": [-0.05, 0.11, 0.45, null], "900 K": [-0.14, 0.07, 0.44, null]}, "conductivity_mass_in_electron_masses": {"300 K": [0.13, 0.15, 0.24, null], "600 K": [0.14, 0.16, 0.24, null], "900 K": [0.16, 0.17, 0.25, null]}, "seebeck_mass_in_electron_masses": {"300 K": [0.12, 0.12, 0.17, null], "600 K": [0.12, 0.13, 0.17, null], "900 K": [0.13, 0.14, 0.17, null]}, "highest_power_factor_over_relaxation_time_1e10_W_per_m_K2_s": {"300 K": 1.3, "600 K": 3.6, "900 K": 6.5}, "doping_at_that_power_factor_per_cm3": {"300 K": 3e+18, "600 K": 1e+19, "900 K": 2e+19}, "seebeck_coefficient_at_that_power_factor_microvolt_per_K": {"300 K": -134, "600 K": -134, "900 K": -135}, "gap_of_these_bands_eV": 0.97}, "structure": {"cell": {"a": 5.654, "b": 5.663, "c": 11.411}, "sites": [["Cu", "4c", 0, 0.25, 0.1399], ["In", "4c", 0, 0.25, 0.6274], ["Se", "4b", 0.25, 0.464, 0], ["S", "4a", 0.2276, 0, 0.25]], "relaxed_in": "r²SCAN", "starting_structure": "a calculated one from the Materials Project"}, "ground_state": {"method": "r²SCAN", "program": "dft", "energy_above_hull_meV_per_atom": 5, "magnetic_order": "none"}, "notes_on_the_results": {"notes": ["The bands are r²SCAN's, corrected by a fit to HSE06's own levels at 68 k-points. Near the edges the fit misses a point that is left out of it by about 9 meV, on average.", "The bands have a gap of 0.97 eV, against a gap of 0.19 eV in r²SCAN with spin–orbit coupling. HSE06 was made self-consistent on a thin k-mesh, which can widen a narrow gap by about 0.05 eV.", "Within 0.3 eV of their bottom, the conduction bands have minima at Γ (one valley). Near the valence band's top the fit misses one of HSE06's own levels by 32 meV.", "The undoped values hang on the gap, and the coefficient above all on the assumption that electrons and holes have the same relaxation time. At 600 and 900 K they hold only for a perfect crystal, since a real one's defects can outnumber so few carriers. At 600 K the coefficient can be tens of μV/K off, since the sums count no state over 18 kT from the Fermi level. At 300 K the gap is too wide for the sums to give them.", "A null Seebeck coefficient at one doping is where the Fermi level would lie over 0.5 eV beyond the gap, which wasn't calculated."]}, "run_times": {"this_property": ["r²SCAN+SOC single point with band energies, 8 runs (8 atoms, 96 k-points): from 13 s (bands at 6 k-points) to 32 s (bands at 103 k-points) on 16 vCPUs (AMD EPYC), summing to 2.8 min.", "Gaussian-process model of a hybrid's correction to the bands, 4 runs: 1 to 3 s each on 4 vCPUs (AMD EPYC), summing to 8 s.", "HSE06+SOC single point with band energies, 3 runs (8 atoms, 16 k-points, light settings): from 3.2 min to 3.3 min (both of those: bands at 19 k-points) on 16 vCPUs (AMD EPYC), summing to 9.8 min.", "BoltzTraP2, band interpolation and Boltzmann transport (8 atoms, 10 bands, 239 irreducible k-points): 14 s on 4 vCPUs (AMD EPYC).", "BoltzTraP2, band interpolation and search for valleys (8 atoms, 10 bands, 239 irreducible k-points): 13 s on 4 vCPUs (AMD EPYC).", "Together these used 3.4 vCPU-hours."]}}